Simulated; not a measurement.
{"formula": "C18H18O2S2", "space_group": "P2_1/c", "property": "spin–orbit splittings at the band edges", "method": {"name": "r²SCAN with spin–orbit coupling", "program": "dft", "known_error": "In our tests on 11 semiconductors with no atom heavier than tellurium, r²SCAN's split-off energies were typically 5% under the measured ones (in Carrier and Wei, arXiv:cond-mat/0403409), while its gaps are usually too narrow, and its spin splittings have had only one test against measurement (Sakano et al., arXiv:1205.3005)."}, "notes": ["The bands, and so the gap, were made self-consistent with spin–orbit coupling, with no atom moved.", "The crystal has an inversion, which with time reversal keeps every level twofold, so no band's spins are split.", "Coordinates of k are in the reciprocal axes of the conventional cell.", "The remaining notes are on the crystal's structure and ground state.", "In a crystal of molecules, the gap in r²SCAN+rVV10 was typically 35 to 45% narrower than by G₀W₀ in our tests."], "values": {"r²SCAN_gap_without_the_coupling_eV": 3.18, "r²SCAN_gap_with_the_coupling_eV": 3.18, "valence_top_at": "zone-boundary point k = (0.5, 0.5, −0.5)", "conduction_bottom_at": "zone-boundary point k = (0.5, 0, 0)", "valence_spin_splitting_meV": 0, "valence_spin_splitting_coefficient_α_eV_Å": 0, "conduction_spin_splitting_meV": 0, "conduction_spin_splitting_coefficient_α_eV_Å": 0}, "structure": {"cell": {"a": 13.012, "b": 4.807, "c": 12.99, "beta": 107.2}, "sites": [["C", "4e", 0.0195, 0.0885, 0.4607], ["C", "4e", 0.0912, 0.5793, 0.9101], ["C", "4e", 0.2457, 0.2043, 0.8972], ["C", "4e", 0.2736, 0.5067, 0.2296], ["C", "4e", 0.3004, 0.011, 0.8417], ["C", "4e", 0.323, 0.7037, 0.1823], ["C", "4e", 0.3803, 0.6629, 0.4055], ["C", "4e", 0.3997, 0.6176, 0.7459], ["C", "4e", 0.4297, 0.6413, 0.8577], ["H", "4e", 0.0495, 0.6696, 0.1028], ["H", "4e", 0.0487, 0.7603, 0.8671], ["H", "4e", 0.0645, 0.2685, 0.5028], ["H", "4e", 0.1637, 0.6507, 0.9708], ["H", "4e", 0.2157, 0.1349, 0.6786], ["H", "4e", 0.302, 0.7172, 0.0954], ["H", "4e", 0.4021, 0.6408, 0.4923], ["H", "4e", 0.4368, 0.4621, 0.7081], ["H", "4e", 0.4919, 0.507, 0.9069], ["O", "4e", 0.2725, 0.2339, 0.9946], ["S", "4e", 0.1336, 0.1139, 0.3106]], "relaxed_in": "r²SCAN+rVV10", "starting_structure": "a measured one from the Crystallography Open Database"}, "ground_state": {"method": "r²SCAN+rVV10", "program": "dft", "energy_above_hull_meV_per_atom": 146, "magnetic_order": "none"}, "notes_on_the_results": {"notes": ["Without the coupling, neither edge is a threefold level that lies clear of the other bands, so no split-off energy is given.", "The remaining notes are on the crystal's structure and ground state.", "Its volume ends 5% smaller than in the measured structure from which it began. The calculation leaves out thermal and zero-point expansion."]}, "run_times": {"this_property": ["r²SCAN single point, 2 runs (80 atoms): 11 s (16 k-points) and 43 s (48 k-points) on 16 vCPUs (Intel Xeon).", "r²SCAN single point with band energies, 3 runs (80 atoms, 16 k-points): from 27 s (bands at 52 k-points) to 41 s (bands at 56 k-points) on 16 vCPUs, summing to 96 s.", "r²SCAN+SOC single point with band energies (80 atoms, 16 k-points, with a search for the band edges over many further k-points): 48 s on 16 vCPUs (Intel Xeon).", "Together these used 53 vCPU-minutes."]}}